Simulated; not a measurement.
{"formula": "Ta2Nb3Ru3", "space_group": "R3m", "property": "Mössbauer parameters", "of": {"nucleus": "99Ru"}, "method": {"name": "r²SCAN", "program": "dft", "known_error": "In our tests its isomer shifts missed 11 measured ones by 0.06 mm/s on average, of a range of 1.9."}, "notes": ["The parameters are for atoms at rest. Velocities are for the γ ray of 89.4 keV. The coupling is eQVzz, for the excited level's tabulated quadrupole moment Q of +231 mb (Stone, IAEA, INDC(NDS)-0833, 2021). A site's number counts its element's sites in the structure's order.", "The isomer shift is against Ru metal, from the density at the nucleus by a straight line that is fitted to the measured shifts of 11 sites. Four of those are complex ions, which we calculated in salts of our own choice. We haven't compared this nucleus's calculated couplings with measured ones.", "Spin–orbit coupling is left out, which can move the gradients at and beside Ta. In our tests it moved some heavy elements' by next to nothing, and Bi's in Bi₂Se₃ by over half."], "values": {"sites": {"Ru1": {"isomer_shift_mm_per_s": 0.02, "quadrupole_coupling_mm_per_s": 0.01, "Vzz_1e21_V_per_m2": 0.17, "asymmetry": 0, "Vzz_axis": "along c (along its bonds to Nb and Ta)"}, "Ru2": {"isomer_shift_mm_per_s": -0.01, "quadrupole_coupling_mm_per_s": -0.02, "Vzz_1e21_V_per_m2": -0.3, "asymmetry": 0, "Vzz_axis": "along c (along its bonds to Nb and Ta)"}, "Ru3": {"isomer_shift_mm_per_s": 0.04, "quadrupole_coupling_mm_per_s": 0.01, "Vzz_1e21_V_per_m2": 0.141, "asymmetry": 0, "Vzz_axis": "along c (along its bonds to Nb and Ta)"}}, "mean_isomer_shift_mm_per_s": 0.02}, "structure": {"cell": {"a": 4.497, "c": 22.122}, "sites": [["Ta", "3a", 0, 0, 0], ["Ta", "3a", 0, 0, 0.4998], ["Nb", "3a", 0, 0, 0.1248], ["Nb", "3a", 0, 0, 0.2488], ["Nb", "3a", 0, 0, 0.7507], ["Ru", "3a", 0, 0, 0.3715], ["Ru", "3a", 0, 0, 0.625], ["Ru", "3a", 0, 0, 0.878]], "relaxed_in": "r²SCAN", "starting_structure": "a calculated one from the Alexandria database"}, "ground_state": {"method": "r²SCAN", "program": "dft", "energy_above_hull_meV_per_atom": 7, "magnetic_order": "none"}, "notes_on_the_results": {"notes": ["By Löwdin's projections, Ru1's d orbitals hold 7.27 electrons, and dxy + dx²−y² − (dxz + dyz)/2 − dz² is 0.00, with z along the axis of Vzz; Ru2's d orbitals hold 7.31 electrons, and dxy + dx²−y² − (dxz + dyz)/2 − dz² is −0.01, with z along the axis of Vzz; Ru3's d orbitals hold 7.27 electrons, and dxy + dx²−y² − (dxz + dyz)/2 − dz² is 0.00, with z along the axis of Vzz. These counts move charge from anions to cations, so they compare only between sites with like neighbours, and to about 0.03 electron. A positive imbalance makes Vzz more positive, but uneven p orbitals, which aren't counted, often outweigh it."]}, "run_times": {"this_property": ["r²SCAN single point with electric field gradients (8 atoms, 2,916 k-points): 19 s on 16 vCPUs (AMD EPYC).", "r²SCAN single point with electric field gradients (8 atoms, 1,372 k-points): 36 s on 4 vCPUs (AMD EPYC).", "r²SCAN single point (8 atoms, 864 k-points): 34 s on 4 vCPUs (AMD EPYC).", "Together these used 9.7 vCPU-minutes."]}}